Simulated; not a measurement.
{"formula": "Sc2ZnSe", "space_group": "Cmcm", "property": "orbital make-up of the electronic states", "method": {"name": "r²SCAN, with Löwdin's projections of the states", "program": "our DFT code", "known_error": "In our tests on 61 crystals, our DFT code and VASP agreed within 0.05 eV on a centre and 1 point on a share nine times in ten, but another choice of orbitals often changes a share by 10 to 60% of itself, and typically moves a centre by 0.1 eV, or by 0.3 for an early metal's d and 0.7 for a metal's p."}, "notes": ["Our DFT code projects the states on free atoms' orbitals, made orthogonal by Löwdin's method, and our own script averages over energy, so counts and shares are approximate.", "A shell's centre is the mean energy of the middle 80% of its filled states, over all its element's atoms, and its marks are the means around their 10% and 90% points. Its count includes its share of the bonds, so a formally empty shell has one too.", "In our tests against measurement (in arXiv:1505.05245 and arXiv:2007.11150), r²SCAN put the d states of Zn and Cd 1.6 to 3.2 eV too high.", "Energies are from the Fermi level, and states are counted down to −17 eV. A shell may have gaps between its marks, so its centre is a mean and needn't be a level. Weight in a distant band can pull a mark far out, and the centre too.", "Densities of states are of both spins, and are converged to about 5%, except beside narrow peaks and in dips. Those at the Fermi level are averaged over about 0.1 eV, so beside a steep edge they take in its tail.", "The rest of the states lies in shells that aren't named, such as most elements' outer s, or in no orbital, as between the atoms. Most metals' empty p shells aren't projected on, so their neighbours' counts and shares take in part of that weight.", "The d shell of Sc is wide enough to take in part of the neighbours' states, so its weight in the filled states and at the Fermi level can be too high.", "These states are calculated without spin–orbit coupling, which would split Se 4p."], "structure": {"cell": {"a": 3.811, "b": 21.263, "c": 3.92}, "sites": [["Sc", "4c", 0, 0.0673, 0.25], ["Sc", "4c", 0, 0.3233, 0.25], ["Zn", "4c", 0, 0.4599, 0.25], ["Se", "4c", 0, 0.1929, 0.25]], "relaxed_in": "r²SCAN", "starting_structure": "a calculated one from the Alexandria database"}, "values": {"filled_shells": {"Sc 3d": {"electrons_per_atom": 2.0, "centre_eV": -2.06, "lower_mark_eV": -6.3, "upper_mark_eV": -0.2}, "Zn 3d": {"electrons_per_atom": 9.9, "centre_eV": -7.25, "lower_mark_eV": -7.6, "upper_mark_eV": -6.9}, "Se 4p": {"electrons_per_atom": 4.8, "centre_eV": -4.9, "lower_mark_eV": -6.3, "upper_mark_eV": -3.6}}, "states_at_the_fermi_level_per_eV_per_atom": 0.64, "mean_states_per_eV_per_atom_in_ranges_from_the_fermi_level": {"−1.5 to 0 eV": 0.56, "−0.3 to 0 eV": 0.58, "0 to 0.3 eV": 0.63, "0 to 1.5 eV": 0.84}, "shares_at_the_fermi_level_percent": {"Sc 3d": 81, "Se 4p": 2, "Zn 3d": 1, "the rest": 17}, "states_at_the_fermi_level_per_eV_per_atom_of_its_element": {"Sc 3d": 1.03, "Zn 3d": 0.025, "Se 4p": 0.05}}, "ground_state": {"method": "r²SCAN", "program": "our DFT code", "energy_above_hull_meV_per_atom": 18, "magnetic_order": "none"}, "notes_on_the_results": {"notes": ["Within 1.5 eV of the Fermi level the density of states, per eV and atom and averaged over about 0.1 eV, is highest (1.05) at the upper end of that range. Within 1.5 eV of the Fermi level it is lowest (0.25) at the lower end of that range."]}, "run_times": {"this_property": ["Our DFT code, r²SCAN single point with density of states (8 atoms, 900 k-points, 5,508-point k-mesh for the density of states): 57 s on 16 vCPUs (Intel Xeon)."]}}